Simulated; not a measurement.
{"formula": "CrTa2O6", "space_group": "P2_1/c", "property": "magnetic ordering temperature, exchange couplings and magnons", "method": {"name": "r²SCAN+U (U = 1 eV on Cr) fit to collinear orders' energies, with a classical Monte Carlo", "program": "The DFT code and UppASD 6.0.2", "known_error": "On oxides and fluorides with a U it was mostly too low, and came within a quarter of the measured ordering temperature for 7 of 9 in our first test but only 1 of 11 in a second, where it gave 0.1 to 2 times the measured one, and it was far too high for a ferromagnetic iodide."}, "notes": ["The couplings are from the energies of collinear orders, with the relaxed crystal held. 17 runs were made, in cells of up to 36 atoms. The k-meshes have 45 to 100 points.", "The magnons are from linear spin-wave theory without anisotropy.", "The Curie–Weiss temperature is much rougher than an ordering temperature, and can have the wrong sign where couplings compete.", "A coupling's neighbours are the number of such pairs that an atom of its first site has, on average.", "With the same couplings, quantum spins S would have mean-field and Curie–Weiss temperatures (S + 1)/S times as large as these classical ones.", "With a U the couplings and magnons may still be too strong. Classical spins order too low, which can hide that in the temperature.", "The values leave out spin–orbit coupling.", "The remaining notes are on the crystal's structure and ground state.", "In our tests on oxides, the gap in r²SCAN with a U missed measured ones by 0.5 eV on average, and was about as often too wide as too narrow.", "r²SCAN+U can choose the wrong magnetic order, or give one to a crystal that really has none."], "caution": "The crystal's structure or ground state is in some doubt; see the notes after the results.", "values": {"neel_temperature_K": 29, "mean_field_temperature_K": 38, "curie_weiss_temperature_K": 12, "model_keeps_the_order": true, "magnon_bandwidth_meV": 7.3, "fastest_magnon_speed_km_per_s": 1.7, "slowest_magnon_speed_km_per_s": 1.0, "mean_spins_with_what_they_induce_μB": {"Cr": 4.0}, "chief_couplings": [{"pair": "Cr–Cr", "distance_Å": 4.75, "neighbours": 4, "spins": "parallel", "J_meV": 0.55}, {"pair": "Cr–Cr", "distance_Å": 5.68, "neighbours": 4, "spins": "opposed", "J_meV": -0.38}, {"pair": "Cr–Cr", "distance_Å": 5.76, "neighbours": 4, "spins": "opposed", "J_meV": -0.46}, {"pair": "Cr–Cr", "distance_Å": 6.72, "neighbours": 2, "spins": "parallel", "J_meV": 2.24}, {"pair": "Cr–Cr", "distance_Å": 9.27, "neighbours": 2, "spins": "parallel", "J_meV": -0.1}]}, "measured": ["The measured magnetic order is antiferromagnetic, at 6 K, by neutron diffraction, on a powder (Saes et al., Journal of Solid State Chemistry, 1998).", "The measured Néel temperature is 10.3 K, by neutron diffraction, on a powder (Saes et al., Journal of Solid State Chemistry, 1998).", "The measured Weiss temperature is −30 K, from the magnetic susceptibility, on a powder (Saes et al., Journal of Solid State Chemistry, 1998).", "A real order can be non-collinear, or repeat over a longer distance than any of the few arrangements that are calculated.", "A measured Weiss temperature is the intercept of a fit, and depends on the range that is fitted and on the crystal field as well as on the exchange.", "Measured: Curie-Weiss temperature -30 K (from the magnetic susceptibility, on a powder)."], "structure": {"cell": {"a": 4.748, "b": 4.756, "c": 10.319, "beta": 116.14}, "sites": [["Cr", "2a", 0, 0, 0], ["Ta", "4e", 0.3322, 0.0163, 0.3326], ["O", "4e", 0.0266, 0.1867, 0.8264], ["O", "4e", 0.3103, 0.6893, 0.9989], ["O", "4e", 0.3913, 0.226, 0.1839]], "relaxed_in": "r²SCAN+U (U = 1 eV on Cr)", "starting_structure": "a calculated one from the Materials Project"}, "ground_state": {"method": "r²SCAN+U", "program": "dft", "energy_above_hull_meV_per_atom": 22, "magnetic_order": "antiferromagnetic"}, "notes_on_the_results": {"notes": ["They are fitted to E = −Σ J e·e over pairs of unit vectors, so a positive J favours parallel spins. There are 6 couplings, out to 9.3 Å, which take in those of longer bonds. The fit has no separate term for 5 bonds within that reach. The fit misses the energies by 0.04 meV per spin, where those energies span 7.3 meV per spin.", "All of one atom's couplings add up to: Cr +9.84 meV. In such a sum each counts as positive where it favours this order. In the model, parallel spins lie 3.3 meV per spin above this order, with the structure held.", "In the model this order is stable against every small turn, so no spiral, canting or other order lies lower.", "The remaining notes are on the crystal's structure and ground state.", "The lowest calculated mixture of competing phases rests on the fitted energy of Cr, with which that metal's compounds are usually off by 0.1 eV for each of its atoms, and seldom by over 0.3. Alloys and other metal-rich compounds of Cr are left out in r²SCAN+U, and one of them might lower the mixture."]}, "run_times": {"this_property": ["r²SCAN+U single point, 17 runs (spin-polarised): from 13 s (18 atoms, 100 k-points) to 41 s (36 atoms, 48 k-points) on 16 vCPUs (AMD EPYC), summing to 6.9 min.", "UppASD, classical Heisenberg Monte Carlo temperature scan with the model's ground state and spin waves (2 spins and 16 couplings per cell, supercells of some thousands of spins): 20 s on 16 vCPUs (AMD EPYC).", "Together these used 1.9 vCPU-hours."]}}